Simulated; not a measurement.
{"formula": "NbCrSi4", "space_group": "C2/m", "property": "plasma frequency and Fermi velocity", "method": {"name": "r²SCAN", "program": "The DFT code and BoltzTraP2 26.3.1", "known_error": "In our tests on 28 metals, its plasma frequencies missed the measured ones by 13% in the median and were mostly too high, most of all in the magnets Fe and FeSn, at 1.7 and 2.6 times the measured."}, "notes": ["BoltzTraP2 interpolated the bands from 853 irreducible k-points. The sums over the Fermi surface are at 300 K, without spin–orbit coupling. The plasma frequency is Drude's, unscreened. All electrons are taken to have one mean free path λ, which isn't calculated. Correlations that make electrons heavier are left out.", "The remaining notes are on the crystal's structure and ground state.", "r²SCAN puts the magnetic metals Cr, Fe and Co too low in energy beside many of their compounds, so one that has been made can seem unstable, most of all where that element is among its competing phases."], "values": {"plasma_frequency_eV": 3.65, "rms_fermi_velocity_1e5_m_per_s": 4.53, "resistivity_times_mean_free_path_1e-16_ohm_m2": 17.4, "lowest_plasma_frequency_eV": 2.59, "highest_plasma_frequency_eV": 4.59, "resistivity_times_mean_free_path_along_best_axis_1e-16_ohm_m2": 12.4, "resistivity_times_mean_free_path_along_worst_axis_1e-16_ohm_m2": 30.2}, "structure": {"cell": {"a": 8.457, "b": 3.145, "c": 6.406, "beta": 111.85}, "sites": [["Nb", "2a", 0, 0, 0], ["Cr", "2c", 0, 0, 0.5], ["Si", "4i", 0.336, 0, 0.655], ["Si", "4i", 0.3372, 0, 0.1869]], "relaxed_in": "r²SCAN", "starting_structure": "a calculated one from the Alexandria database"}, "ground_state": {"method": "r²SCAN", "program": "dft", "energy_above_hull_meV_per_atom": 113, "magnetic_order": "none"}, "notes_on_the_results": {"notes": ["The plasma frequency is 4.59 eV along b, 3.50 at 5° from c and 2.59 at 5° from the normal to the bc plane, with a root mean square of 3.65. On their own k-mesh, these sums have 0.33 states per eV and atom at the Fermi level.", "The resistivity times λ is 12.4 × 10⁻¹⁶ Ω m² along b, 17.1 at 6° from c and 30.2 at 6° from the normal to the bc plane, with a harmonic mean of 17.4."]}, "run_times": {"this_property": ["r²SCAN single point with band energies (6 atoms, 648 k-points, bands at 262 k-points): 21 s on 4 vCPUs (Intel Xeon).", "r²SCAN single point with band energies, 2 runs (6 atoms, 648 k-points): 8 s (bands at 320 k-points) and 12 s (bands at 853 k-points) on 16 vCPUs (Intel Xeon).", "BoltzTraP2, band interpolation and Boltzmann transport, 2 runs (6 atoms, 5 bands): 4 s (262 irreducible k-points) and 5 s (853 irreducible k-points) on 4 vCPUs (AMD EPYC).", "Together these used 7.3 vCPU-minutes."]}}